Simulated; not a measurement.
{"property": "adsorption energy", "adsorbate": "CoCp2", "adsorbate_name": "bis(cyclopentadienyl)cobalt", "adsorbate_formula": "C10H10Co", "surface": "bare Cu₂O(111)", "series": ["Adsorption of the compounds MCp2 on bare Cu₂O(111), changing the central atom M", "Adsorption of CoCp2 on bare oxides, changing the oxide"], "definition": "The energy of the slab with one adsorbate, less those of the relaxed clean slab and the free adsorbate, so that a negative one means binding. It has no zero-point, thermal or spin–orbit term.", "method": "Plane-wave PAW DFT, with a dipole correction and Gaussian smearing of 0.01 eV, extrapolated to none. r²SCAN+rVV10 relaxed the slabs at a cutoff of 570 eV with the Γ point. rev-vdW-DF2, RPBE-D3, HSE06-D3 and ωB97M-V are self-consistent single points on those structures, at 510 eV (570 for ωB97M-V). D3 is the dftd3 library's, with zero damping for RPBE and Becke–Johnson damping for HSE06. The free adsorbate is in a box, at Γ, relaxed from a conformer that the learned potential OrbMol chose. The DFT code's cutoffs are the middle of a smooth edge, and its single points have its search for lower electronic states. Its runs with the adsorbate are spin-polarised, with the total moment held.", "slab": "The slab was cut from the bulk crystal, with 4 trilayers, of which the lowest 2 are held. Its back is bare and relaxed. Its cell has 32 O and 64 Cu, and one adsorbate on one side, which is 0.81 per nm².", "search": "The learned potential PET-MAD with D3 and another learned potential proposed poses from 240 starts and 48 further moves. DFT took a few steps in 14 trials, and went on to relax 5. The search was for the whole molecule, and didn't look for its reactions, whose products may lie much lower. The lowest doublet, and that of any product, was also relaxed as a quartet. A further search with PET-MAD, from 80 more starts, let the molecule's ligands slip on its metal, and DFT's trials include its best whole poses. Starts were put in contact, so a barrier may lie between the gas and a structure here.", "known_errors": "Against 25 measured energies of small molecules on bare MgO, TiO₂ and ZnO, r²SCAN+rVV10 passed our check. It missed them by 0.12 eV on average (20% of their mean), always binding too strongly, and changes between like cases by 0.08 eV (23%). The other methods' errors in the energies were 9% in rev-vdW-DF2, 17% in RPBE-D3, 24% in HSE06-D3 and 19% in ωB97M-V. None of those adsorbates had Co, so this case counts as unchecked. In 76 adsorptions of molecules on silicon and, less often, its oxide and nitride, mostly weak ones, the mean differences from our values corrected to CCSD(T) were 8% (0.05 eV) for r²SCAN+rVV10, 10% for rev-vdW-DF2, 12% for ωB97M-V, 15% for RPBE-D3 and 17% for HSE06-D3. In 70 random cases, two searches that were at least as thorough as this one differed by over 0.05 eV in five (by up to 1.2 eV, or about 50%), and in a sixth only one of them found a minimum with the molecule whole. So a lower structure is missed in a few per cent or more. In 25 cases, 1.3 to 2 times the area moved the energy by 0.02 eV on average (1%), and 0.19 at most. In 27 cases on nine crystalline faces, a slab half as thick again moved it by 0.01 eV on average (1%) and 0.08 at most, but on rutile TiO₂(110) the thickness moved it by up to 0.3 eV (12%).", "notes": ["A ligand has slipped or loosened, so that 4 of the molecule's 10 Co–C bonds are still near a normal length.", "This is the stoichiometric face, whose singly bonded Cu have sunk sideways, 1.6 Å from their sites, and move easily. A face without them may be more stable, and wasn't tried.", "The energies here count from a higher, metastable form."], "doubts": ["Some of these results are doubtful; see the notes after them."], "adsorption_energy_eV": {"r²SCAN+rVV10": -1.74, "HSE06-D3": -2.32, "ωB97M-V": -2.18}, "in_r²SCAN+rVV10": {"geometry": {"about": "A bond here is a distance within 0.4 Å of the sum of two covalent radii, or 0.3 Å with H.", "binding": "3 of its C are each bonded to 1 Cu of the surface; its Co is bonded to 1 Cu and 1 O of the surface. Within the adsorbate 3 Co–C bonds opened.", "bonds_to_the_surface": {"adsorbate C (which had bonds to 2 C, 1 H and 1 Co) to surface Cu (which had bonds to 1 O)": {"ang": [2.01, 2.08, 2.13], "bond_index_ICOBI": [0.32, 0.28, 0.21]}, "adsorbate Co (which had bonds to 10 C) to surface O (which had bonds to 3 Cu)": {"ang": [1.93], "bond_index_ICOBI": [0.37]}, "adsorbate Co (which had bonds to 10 C) to surface Cu (which had bonds to 1 O)": {"ang": [2.72], "bond_index_ICOBI": [0.12]}}, "height_of_its_lowest_Co_over_the_outermost_O_ang": 1.42, "its_most_changed_bonds_free_and_adsorbed_ang": {"Co–C": [[2.123, 4.018], [2.065, 3.591], [2.054, 3.353], [2.066, 2.551]], "C–C": [[1.442, 1.393], [1.442, 1.397], [1.436, 1.404], [1.405, 1.434]], "C–H": [[1.078, 1.096], [1.078, 1.086], [1.078, 1.084], [1.08, 1.084]]}, "largest_move_in_the_slab_but_for_H_ang": {"Cu": 2.05}, "shortest_distance_to_its_periodic_images_ang": 3.81}, "parts_of_the_energy_eV": {"straining_the_slab": 0.92, "straining_the_adsorbate": 3.12, "joining_the_two_in_those_shapes": -5.78}, "rVV10's_term_within_the_whole_eV": -0.71, "bader_charges_e": {"net_on_the_adsorbate's_atoms": 0.14, "at_its_closest_bonds_before_and_after": {"surface O (which had bonds to 3 Cu)": [-1.08, -1.15], "adsorbate C (which had bonds to 2 C, 1 H and 1 Co)": [-0.1, -0.22], "adsorbate Co (which had bonds to 10 C)": [0.79, 0.97], "surface Cu (which had bonds to 1 O)": [0.32, 0.48]}}, "dipole_of_the_free_adsorbate_debye": 0.04, "shift_of_the_vacuum_level_on_adsorption_eV": -0.85, "moments_muB": {"free_adsorbate": 1.0, "clean_slab": 0.0, "slab_with_the_adsorbate": 3.0, "of_which_on_the_adsorbate_by_hirshfeld": 2.65, "largest_on_an_atom_of_the_slab": {"Cu": 0.09}}, "other_relaxed_structures": [{"binding": "3 of its C are each bonded to 1 Cu of the surface; its Co is bonded to 1 Cu and 1 O of the surface. Within the adsorbate 3 Co–C bonds opened.", "closest_bonds": ["adsorbate C (which had bonds to 2 C, 1 H and 1 Co) to surface Cu (which had bonds to 1 O), 2.04 Å", "adsorbate C (which had bonds to 2 C, 1 H and 1 Co) to surface Cu (which had bonds to 1 O), 2.08 Å"], "moment_muB": 1.0, "energy_from_the_same_zero_eV": -1.66}, {"binding": "1 of its C is bonded to 1 Cu of the surface.", "closest_bonds": ["adsorbate C (which had bonds to 2 C, 1 H and 1 Co) to surface Cu (which had bonds to 1 O), 2.02 Å"], "moment_muB": 1.0, "energy_from_the_same_zero_eV": -1.62}, {"binding": "No atom of it is within bonding distance of the surface, and it has no ordinary hydrogen bond.", "moment_muB": 1.0, "energy_from_the_same_zero_eV": -0.89}], "structure": {"about": "In Å, from the slab's nearest atom, with z along the outward normal.", "cell_ang": [[11.965, 0.0, 0.0], [-5.982, 10.362, 0.0], [0.0, 0.0, 30.0]], "adsorbate": ["Co -0.54 -0.98 1.58", "C 0.15 -3.37 1.71", "C -0.90 -2.92 2.60", "C -0.36 -1.96 3.47", "C 1.01 -1.74 3.09", "C 1.33 -2.63 2.07", "H 0.18 -4.40 1.33", "H -1.90 -3.34 2.63", "H -0.87 -1.46 4.28", "H 1.69 -1.04 3.56", "H 2.31 -2.77 1.62", "C -2.99 1.31 1.73", "C -2.08 0.43 2.43", "C -0.95 1.22 2.79", "C -1.10 2.50 2.27", "C -2.38 2.60 1.67", "H -4.06 1.12 1.67", "H -2.46 -0.43 2.97", "H -0.10 0.89 3.39", "H -0.38 3.31 2.36", "H -2.88 3.53 1.43"], "nearest_atoms_of_the_slab": ["O 0.00 0.00 0.00", "Cu -0.10 -2.95 -0.24", "Cu -2.69 1.78 -0.27", "O -5.81 0.80 0.18", "Cu -1.60 -0.65 -0.67", "Cu 3.49 -3.00 -0.61", "O -2.53 5.69 0.08", "Cu -1.44 -5.54 -0.42", "Cu -4.58 -0.27 -0.62", "Cu 1.93 -5.35 -0.62", "O 0.27 -6.11 -0.87", "Cu -1.17 4.67 -0.49", "O -2.92 -4.89 0.37", "Cu -5.81 2.48 -0.43", "Cu 0.03 1.76 -0.51", "O 3.32 -1.18 -0.87", "Cu 1.61 -0.55 -0.66", "Cu -3.14 -3.28 -0.43", "O 0.24 3.54 -0.87", "Cu 1.71 4.52 -0.33", "O -3.23 -1.50 -0.89", "O 0.06 -3.02 -2.12", "O -2.89 2.24 -2.10"]}}, "orbital_levels_from_the_vacuum_eV": {"about": "A thin slab's edges differ from a thick crystal's, and may be those of either face. An empty level within 1.2 eV of the vacuum is left out.", "r²SCAN+rVV10": {"clean_slab_over_the_whole_zone": {"highest_filled": -5.16, "lowest_empty": -4.29}, "free_adsorbate": {"highest_filled": -3.04, "lowest_empty": -2.17}, "with_the_adsorbate_on_the_mesh": {"highest_filled": -4.34, "lowest_empty": -3.62, "shares_of_those_on_the_adsorbate": [0.01, 0.74]}}, "HSE06": {"clean_slab_over_the_whole_zone": {"highest_filled": -5.8, "lowest_empty": -3.76}, "free_adsorbate": {"highest_filled": -3.93, "lowest_empty": -1.5}, "with_the_adsorbate_on_the_mesh": {"highest_filled": -4.95, "lowest_empty": -2.84, "shares_of_those_on_the_adsorbate": [0.01, 0.09]}}}, "notes_on_the_results": {"doubts": ["It counts as whole, but has 5 Co–C bonds stretched by over 18%, and so has gone part of the way to a reaction."]}, "runs_below": "They are those on the slab with its adsorbate, and any that ran out of memory. The references' had like inputs, and are left out with their warnings. The first steps were stopped after six on purpose, which the DFT code can call a failure.", "run_times": ["relaxations with a learned potential, and not DFT (117 atoms): 47 s on one shared H100.", "search for poses with the learned potential PET-MAD-S 1.6.0 and D3, 2 runs (117 atoms): 1,213 to 1,281 s each on 16 vCPUs (AMD EPYC, Intel Xeon).", "r²SCAN+rVV10 first steps from several poses in the DFT code, 4 runs (117 atoms): 774 to 2,220 s each on 8 vCPUs (AMD EPYC, Intel Xeon).", "r²SCAN+rVV10 relaxation, 8 runs (117 atoms): 717 to 2,564 s each on 8 vCPUs (AMD EPYC, Intel Xeon).", "r²SCAN+rVV10 single point, 4 runs (117 atoms): 430 to 848 s each on 8 vCPUs (AMD EPYC, Intel Xeon).", "rev-vdW-DF2 and RPBE single points (117 atoms): 222 s on 8 vCPUs (AMD EPYC).", "run in the DFT code that needed more memory, 2 runs: 569 to 1,135 s each on 8 vCPUs (AMD EPYC).", "HSE06 single point (117 atoms): 1,467 s on 16 vCPUs (Intel Xeon).", "run in the DFT code that needed more memory: 3,219 s on 16 vCPUs (Intel Xeon).", "ωB97M-V single point (117 atoms): 2,319 s on 32 vCPUs (Intel Xeon)."]}